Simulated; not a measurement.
{"formula": "KVCl2F2", "space_group": "Cmmm", "property": "magnetocrystalline anisotropy and orbital moments", "method": {"name": "r²SCAN with spin–orbit coupling, in the projected form, by second variation, without the spins' canting", "program": "dft", "known_error": "Our tests hardly cover such a crystal, and so don't give its error. r²SCAN has no unique form for spins that can tilt. On 60 random magnets with small cells, in the DFT code but with older PAW data and coarser k-meshes, the spin–orbit part in its multicollinear form, which we trust less, differed from the projected form's by a median of 21%, and had the other sign for 6."}, "notes": ["In the calculated order, spins are opposed in half of the V–V pairs at 3.87 Å and in all at 5.47 Å. The real crystal's pattern can be another.", "Spin–orbit coupling is added to the collinear state by second variation. In r²SCAN the spin moments within atomic spheres are V ±1.51 μB. This calculation leaves out the U, so its moments and gap differ from the ground state's. Without spin–orbit coupling, and on a rough k-mesh, the gap is about 1.0 eV.", "An element's sites are numbered as they come in the structure.", "The remaining notes are on the crystal's structure and ground state.", "In our tests on five chlorides and bromides, the gap in r²SCAN with a U was up to 1.5 eV too narrow. We have tested no fluoride, whose gap may be several eV too narrow.", "r²SCAN+U can choose the wrong magnetic order, or give one to a crystal that really has none.", "With a U, an order of the d orbitals can distort a crystal far more than it really does."], "caution": "Some of these results are doubtful; see the notes after them.", "values": {"anisotropy_constant_MJ_per_m3": 0.054, "anisotropy_energy_meV_per_magnetic_atom": 0.041, "easy_axis": "[1 −0.15 0.12]", "hard_axis": "[−0.14 −0.03 1]", "direction_is_clear_of_the_known_error": false, "orbital_moments_μB": {"spins along [1 −0.15 0.12]": {"V": -0.036}, "spins along [0.14 1 0.05]": {"V": -0.033}}}, "structure": {"cell": {"a": 7.726, "b": 7.754, "c": 8.159}, "sites": [["K", "2a", 0, 0, 0], ["K", "2b", 0.5, 0, 0], ["V", "4f", 0.25, 0.25, 0.5], ["Cl", "8m", 0.25, 0.25, 0.2068], ["F", "4h", 0.2267, 0, 0.5], ["F", "4j", 0, 0.273, 0.5]], "relaxed_in": "r²SCAN+U (U = 1 eV on V)", "starting_structure": "a calculated one, made by putting other elements into a structure from the Materials Project or the Crystallography Open Database and relaxing it with the learned potential PET-OMat"}, "ground_state": {"method": "r²SCAN+U", "program": "dft", "energy_above_hull_meV_per_atom": 13, "magnetic_order": "antiferromagnetic"}, "notes_on_the_results": {"notes": ["These values may be far off, even in sign, since it is an insulator whose V has 2 of one spin's d orbitals, and none of the other's, over 80% full.", "The easiest direction comes out as [1 −0.15 0.12]. Spins along [0.14 1 0.05] cost 0.041 meV per magnetic atom more, and along [−0.14 −0.03 1], the hardest, 0.065. The barrier between the first two is K = 0.054 MJ/m³, to within about 0.001 from the k-points and their smearing. K is less than semilocal functionals usually miss by in an insulator, so which direction is easier isn't settled.", "In meV per magnetic atom, the energy along [0.14 1 0.05] less that along [1 −0.15 0.12] is made of +0.0236 from spin–orbit coupling in second variation and +0.0178 from the dipolar fields between the atoms (without a sample's shape). Half the change in each element's spin–orbit energy is K +0.0000, V +0.0152, Cl +0.0024, F +0.0056. That splits what two elements cause together equally between them, and would add up to the first part if second order were exact.", "Orbital moments are means over a site's atoms, projected on orthogonalised (Löwdin) atomic orbitals, in second variation, and positive where parallel to the atom's spin.", "The dipolar part is summed over the spin density of the run without spin–orbit coupling. It leaves out each atom's field on itself, taking an atom to be all the points that lie nearest to it. With touching spheres as the atoms, it would be +0.0177 meV per magnetic atom, in place of +0.0178.", "In its projected form, r²SCAN sees the spin density only along the direction that is being tested, so a tilt of the spins away from that direction has no exchange field. Symmetry lets the spins cant when they lie along some of these directions. The projected form leaves out the energy of that canting, which can exceed the whole anisotropy, and reverse its sign. Second variation in the multicollinear form, which includes canting but can also give an ion a false anisotropy, above all one of spin ½, would make the whole energy along [0.14 1 0.05] less that along [1 −0.15 0.12] +0.020 meV per magnetic atom, in place of +0.041.", "The finest k-mesh has 216 points, with a smearing of 0.05 eV. The directions are compared by their free energies at that smearing. The PAW data and the cutoff, of 627 eV, are the defaults of the DFT code.", "The anisotropy is for 0 K, and includes the dipolar energy. We haven't tested the orbital moments against measurements. The anisotropy belongs to the distorted crystal, and can be quite different in space group P4/mbm, with which the relaxation began.", "The remaining notes are on the crystal's structure and ground state.", "The crystal's structure is within 0.1 Å of space group P4/mbm.", "The crystal's relaxation began in space group P4/mbm with 12 atoms in the primitive cell, and didn't keep that symmetry."]}, "run_times": {"this_property": ["r²SCAN single point (24 atoms, 3×3×3 k-mesh, spin-polarised): 4.8 min on 8 vCPUs (Intel Xeon).", "NumPy and SciPy, dipolar sum over the spin density: 43 s on 8 vCPUs (Intel Xeon).", "r²SCAN single point with force-theorem magnetic anisotropy, continued from the converged state, 2 runs (24 atoms, 3×3×3 k-mesh, 6×6×6 k-mesh for the non-self-consistent bands, spin-polarised): 14 to 16 min each on 8 vCPUs (Intel Xeon).", "Together these used 4.7 vCPU-hours."]}}